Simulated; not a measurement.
{"formula": "Rb2V3Cl8", "space_group": "C2/m", "property": "refractive index and optical absorption", "method": {"name": "r²SCAN+U+rVV10 by independent particles, moved to HSE06's gap, without excitons, local fields, phonons or spin–orbit coupling", "program": "dft", "known_error": "We have no test on magnets, and in our tests on 54 other crystals with direct gaps over 1.2 eV, it missed the refractive index measured below the gap by 3% on average."}, "notes": ["In a magnet one shift for all transitions is crude, and those within an ion's own shell, which colour many such crystals, are missing. Its magnetic order, with its orbitals, has less symmetry than the given structure, and so adds to any difference between polarisations. Domains, or warmth, would average that part out.", "The onsets share the error of HSE06's gap. In our tests on 44 magnetic insulators of 3d metals, HSE06 missed the measured gap, mostly an edge of absorption, by 0.7 eV on average, and was usually too wide.", "Coordinates of k are in the reciprocal axes of the conventional cell.", "The remaining notes are on the crystal's structure and ground state.", "In our tests on five chlorides and bromides, the gap in r²SCAN with a U was up to 1.5 eV too narrow.", "r²SCAN+U+rVV10 can choose the wrong magnetic order, or give one to a crystal that really has none."], "caution": "The crystal's structure or ground state is in some doubt; see the notes after the results.", "structure": {"cell": {"a": 15.559, "b": 7.355, "c": 6.457, "beta": 106.79}, "sites": [["Rb", "4i", 0.2601, 0, 0.8249], ["V", "2a", 0, 0, 0], ["V", "4h", 0, 0.2547, 0.5], ["Cl", "4i", 0.0922, 0, 0.3934], ["Cl", "4i", 0.4001, 0, 0.5575], ["Cl", "8j", 0.0911, 0.2367, 0.8872]], "relaxed_in": "r²SCAN+U+rVV10 (U = 1 eV on V)", "starting_structure": "a calculated one from the Alexandria database"}, "values": {"refractive_index_at_long_wavelengths": 1.69, "electronic_permittivity": 2.87, "refractive_index_at_589_nm": 1.72, "refractive_index_at_589_nm_by_polarisation": {"perpendicular to the bc plane": 1.71, "along c": 1.72, "along b": 1.72}, "birefringence_at_long_wavelengths": 0.012, "birefringence_at_589_nm": 0.015, "abbe_number": 43, "onset_of_direct_absorption_at_1_per_μm_eV": 4.45, "onset_above_band_gap_eV": 0.33, "onset_of_direct_absorption_at_10_per_μm_eV": 6.86, "direct_absorption_at_589_nm_per_μm": 0, "efficiency_of_an_ideal_solar_cell_0.5_μm_thick_by_direct_absorption_percent": 0.0}, "ground_state": {"method": "r²SCAN+U+rVV10", "program": "dft", "energy_above_hull_meV_per_atom": 60, "magnetic_order": "ferrimagnetic", "kind_of_order_is_decided_in_this_method": false}, "notes_on_the_results": {"notes": ["Every transition is moved up by 1.09 eV, which makes the least direct gap 4.18 eV, as in HSE06. The band gap in HSE06 is 4.12 eV, and without phonons nothing is absorbed between the two.", "The transition across r²SCAN+U+rVV10's least direct gap, at a point near k = (0.1, 0.53, 0.23), is forbidden or nearly so: its Kane energy 2|p|²/m is under 0.01 eV. No transition at that point up to 3.0 eV higher has a mean Kane energy of 1 eV.", "Some polarisation reaches 1 per μm at 4.44 eV, and at 4.70 eV all of them do, a spread of 0.26 eV. The first polarisation lies along b and the last at 8° from a, 90° apart.", "Up to 11 eV, the mean ε₂, smoothed by 0.1 eV, has peaks of 0.18 at 4.7 eV, 0.50 at 5.8 eV and 3.7 at 8.7 eV.", "The remaining notes are on the crystal's structure and ground state.", "The magnetic order is undecided, since the lowest states are too close to rank with confidence.", "The gap depends on the order: in r²SCAN+U+rVV10 and on the same k-points, another state, with opposed spins and no net moment, has a gap that is 0.09 eV narrower.", "In its magnetic order, a distortion shifts atoms by up to 0.01 Å, which is averaged out in the structure that is given."]}, "run_times": {"this_property": ["HSE06 single point with band energies (13 atoms, 16 k-points, bands at 8 k-points, spin-polarised): 51 s on 16 vCPUs (Intel Xeon).", "r²SCAN+U+rVV10 single point with independent-particle optics (13 atoms, 120 k-points, 60-point k-mesh for the optics, 137 bands, k·p interpolation between the k-points, spin-polarised): 1.7 min on 16 vCPUs (Intel Xeon).", "r²SCAN+U+rVV10 single point with independent-particle optics (13 atoms, 120 k-points, 1 k-point for the optics, 43 empty bands, spin-polarised): 98 s on 16 vCPUs (Intel Xeon).", "Together these used 67 vCPU-minutes."]}}